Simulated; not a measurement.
{"series": "A free film of a compound in the phase tetragonal (P4₂/nmc) with (110) faces, 6 layers of cations thick, at its crystal's own lattice, with 3 × (H2O taken up) on each face of the cell", "what_changes": "the compound", "about": "These values are gathered from the members' own records, and the series may have further members that aren't given here. A pair of members is compared in the methods that have both. The methods disagree on it if two put it in opposite orders, each by more than any stated margin, and it's otherwise too close to tell if one is within that margin. Signs are counted likewise. A percentage is null where the mean size is within the margin. Agreement between methods doesn't show that they're right.", "quantities": [{"quantity": "the mean surface energy of its two faces, against free H2O at 0 K, in J/m²", "methods_and_checks": ["Single points, in VASP unless another code is named, on r²SCAN+rVV10 structures that the learned potential PET-MAD searched, at 0 K with static nuclei. One-shot HSE06 is HSE06's energy and levels on r²SCAN+rVV10's orbitals, without self-consistency. r²SCAN+rVV10's adsorption energies of water, with no vibrations, against 10 heats measured on oxides' powders: 39% off on average (our mark is 25%), and 10 are too large in size; the changes between them are 59% off (mark 50%), and 26 of 33 go the right way. This missed our marks. r²SCAN+rVV10's adsorption energies of water and ammonia, with no vibrations, against 6 from thermal desorption off single faces of TiO2 and MgO: 24% off on average (our mark is 25%), and 5 are too large in size; the changes between them are 40% off (mark 50%), and 6 of 6 go the right way. This met our marks. r²SCAN+rVV10's surface energies with water, against 7 measured on powders: 62% off on average (our mark is 25%), and 0 are too large in size; the changes between them are 92% off (mark 50%), and 13 of 17 go the right way. This missed our marks. A search with twice the effort, from another seed, found a lower form, by over 0.02 J/m², in 3 of 34 films with an ending or moved ions that keep their phase. The largest gain was 0.09 J/m², or 8% of their mean surface energy. The records give the forms so found, but a film with no such start may have missed as much."], "members": [{"member": "HfO2", "note": "Some of its molecules are on no cation, and its levels depend on how those are turned, so they aren't compared.", "r²SCAN+rVV10": -0.641, "r²SCAN": -0.613, "PBEsol": -0.685, "LDA": -1.181, "one-shot HSE06": -0.396, "HSE06": -0.403}, {"member": "ZrO2", "note": "The bare film that its change counts from is only metastable, 0.54 J/m² over one that has left the phase, in r²SCAN+rVV10. Some of its molecules are on no cation, and its levels depend on how those are turned, so they aren't compared.", "r²SCAN+rVV10": -0.607, "r²SCAN": -0.574, "PBEsol": -0.639, "LDA": -1.122, "one-shot HSE06": -0.365, "HSE06": -0.374}, {"member": "Hf0.5Zr0.5O2", "note": "The bare film that its change counts from is only metastable, 0.64 J/m² over one that has left the phase, in r²SCAN+rVV10. Some of its molecules are on no cation, and its levels depend on how those are turned, so they aren't compared.", "r²SCAN+rVV10": -0.631, "r²SCAN": -0.601, "PBEsol": -0.668, "LDA": -1.161, "one-shot HSE06": -0.386, "HSE06": -0.394}], "agreement": {"margin": 0.02, "all methods": {"on_each_member's_sign": {"agree": 3, "disagree": 0}, "on_each_pair's_order": {"agree": 1, "disagree": 0, "too_close_to_tell": 2}}, "r²SCAN against r²SCAN+rVV10": {"on_each_member's_sign": {"agree": 3, "disagree": 0}, "on_each_pair's_order": {"agree": 2, "disagree": 0, "too_close_to_tell": 1}, "mean_difference": 0.0303, "mean_absolute_difference_as_percent_of_the_mean_size": 4.8, "mean_absolute_difference_in_changes_between_members_as_percent_of_their_mean_size": 14.7}, "PBEsol against r²SCAN+rVV10": {"on_each_member's_sign": {"agree": 3, "disagree": 0}, "on_each_pair's_order": {"agree": 2, "disagree": 0, "too_close_to_tell": 1}, "mean_difference": -0.0377, "mean_absolute_difference_as_percent_of_the_mean_size": 6.0, "mean_absolute_difference_in_changes_between_members_as_percent_of_their_mean_size": 35.3}, "LDA against r²SCAN+rVV10": {"on_each_member's_sign": {"agree": 3, "disagree": 0}, "on_each_pair's_order": {"agree": 2, "disagree": 0, "too_close_to_tell": 1}, "mean_difference": -0.528, "mean_absolute_difference_as_percent_of_the_mean_size": 84.4, "mean_absolute_difference_in_changes_between_members_as_percent_of_their_mean_size": 73.5}, "one-shot HSE06 against r²SCAN+rVV10": {"on_each_member's_sign": {"agree": 3, "disagree": 0}, "on_each_pair's_order": {"agree": 2, "disagree": 0, "too_close_to_tell": 1}, "mean_difference": 0.244, "mean_absolute_difference_as_percent_of_the_mean_size": 39.0, "mean_absolute_difference_in_changes_between_members_as_percent_of_their_mean_size": 8.8}, "HSE06 against r²SCAN+rVV10": {"on_each_member's_sign": {"agree": 3, "disagree": 0}, "on_each_pair's_order": {"agree": 1, "disagree": 0, "too_close_to_tell": 2}, "mean_difference": 0.236, "mean_absolute_difference_as_percent_of_the_mean_size": 37.7, "mean_absolute_difference_in_changes_between_members_as_percent_of_their_mean_size": 14.7}}}, {"quantity": "the film's energy over the compound's usual crystal, against free H2O at 0 K, in meV per cation", "methods_and_checks": ["Single points, in VASP unless another code is named, on r²SCAN+rVV10 structures that the learned potential PET-MAD searched, at 0 K with static nuclei. One-shot HSE06 is HSE06's energy and levels on r²SCAN+rVV10's orbitals, without self-consistency. r²SCAN+rVV10's adsorption energies of water, with no vibrations, against 10 heats measured on oxides' powders: 39% off on average (our mark is 25%), and 10 are too large in size; the changes between them are 59% off (mark 50%), and 26 of 33 go the right way. This missed our marks. r²SCAN+rVV10's adsorption energies of water and ammonia, with no vibrations, against 6 from thermal desorption off single faces of TiO2 and MgO: 24% off on average (our mark is 25%), and 5 are too large in size; the changes between them are 40% off (mark 50%), and 6 of 6 go the right way. This met our marks. r²SCAN+rVV10's surface energies with water, against 7 measured on powders: 62% off on average (our mark is 25%), and 0 are too large in size; the changes between them are 92% off (mark 50%), and 13 of 17 go the right way. This missed our marks. A search with twice the effort, from another seed, found a lower form, by over 0.02 J/m², in 3 of 34 films with an ending or moved ions that keep their phase. The largest gain was 0.09 J/m², or 8% of their mean surface energy. The records give the forms so found, but a film with no such start may have missed as much."], "members": [{"member": "HfO2", "note": "Some of its molecules are on no cation, and its levels depend on how those are turned, so they aren't compared.", "r²SCAN+rVV10": -45.6, "r²SCAN": -18.4, "PBEsol": -50.4, "LDA": -204.9, "one-shot HSE06": 48.2, "HSE06": 45.7}, {"member": "ZrO2", "note": "The bare film that its change counts from is only metastable, 0.54 J/m² over one that has left the phase, in r²SCAN+rVV10. Some of its molecules are on no cation, and its levels depend on how those are turned, so they aren't compared.", "r²SCAN+rVV10": -106.0, "r²SCAN": -78.3, "PBEsol": -97.1, "LDA": -254.2, "one-shot HSE06": -3.7, "HSE06": -7.5}, {"member": "Hf0.5Zr0.5O2", "note": "The bare film that its change counts from is only metastable, 0.64 J/m² over one that has left the phase, in r²SCAN+rVV10. Some of its molecules are on no cation, and its levels depend on how those are turned, so they aren't compared.", "r²SCAN+rVV10": -77.3, "r²SCAN": -49.8, "PBEsol": -75.7, "LDA": -232.1, "one-shot HSE06": 20.7, "HSE06": 17.4}], "agreement": {"margin": 3.0, "all methods": {"on_each_member's_sign": {"agree": 1, "disagree": 2}, "on_each_pair's_order": {"agree": 3, "disagree": 0}}, "r²SCAN against r²SCAN+rVV10": {"on_each_member's_sign": {"agree": 3, "disagree": 0}, "on_each_pair's_order": {"agree": 3, "disagree": 0}, "mean_difference": 27.5, "mean_absolute_difference_as_percent_of_the_mean_size": 36.0, "mean_absolute_difference_in_changes_between_members_as_percent_of_their_mean_size": 0.8}, "PBEsol against r²SCAN+rVV10": {"on_each_member's_sign": {"agree": 3, "disagree": 0}, "on_each_pair's_order": {"agree": 3, "disagree": 0}, "mean_difference": 1.9, "mean_absolute_difference_as_percent_of_the_mean_size": 6.7, "mean_absolute_difference_in_changes_between_members_as_percent_of_their_mean_size": 22.7}, "LDA against r²SCAN+rVV10": {"on_each_member's_sign": {"agree": 3, "disagree": 0}, "on_each_pair's_order": {"agree": 3, "disagree": 0}, "mean_difference": -154.0, "mean_absolute_difference_as_percent_of_the_mean_size": 202.0, "mean_absolute_difference_in_changes_between_members_as_percent_of_their_mean_size": 18.4}, "one-shot HSE06 against r²SCAN+rVV10": {"on_each_member's_sign": {"agree": 1, "disagree": 2}, "on_each_pair's_order": {"agree": 3, "disagree": 0}, "mean_difference": 98.0, "mean_absolute_difference_as_percent_of_the_mean_size": 128.5, "mean_absolute_difference_in_changes_between_members_as_percent_of_their_mean_size": 14.1}, "HSE06 against r²SCAN+rVV10": {"on_each_member's_sign": {"agree": 1, "disagree": 2}, "on_each_pair's_order": {"agree": 3, "disagree": 0}, "mean_difference": 94.8, "mean_absolute_difference_as_percent_of_the_mean_size": 124.3, "mean_absolute_difference_in_changes_between_members_as_percent_of_their_mean_size": 11.9}}}, {"quantity": "the energy of the change from the bare film, against free H2O at 0 K, in eV for each (H2O taken up)", "methods_and_checks": ["Single points, in VASP unless another code is named, on r²SCAN+rVV10 structures that the learned potential PET-MAD searched, at 0 K with static nuclei. One-shot HSE06 is HSE06's energy and levels on r²SCAN+rVV10's orbitals, without self-consistency. r²SCAN+rVV10's adsorption energies of water, with no vibrations, against 10 heats measured on oxides' powders: 39% off on average (our mark is 25%), and 10 are too large in size; the changes between them are 59% off (mark 50%), and 26 of 33 go the right way. This missed our marks. r²SCAN+rVV10's adsorption energies of water and ammonia, with no vibrations, against 6 from thermal desorption off single faces of TiO2 and MgO: 24% off on average (our mark is 25%), and 5 are too large in size; the changes between them are 40% off (mark 50%), and 6 of 6 go the right way. This met our marks. r²SCAN+rVV10's surface energies with water, against 7 measured on powders: 62% off on average (our mark is 25%), and 0 are too large in size; the changes between them are 92% off (mark 50%), and 13 of 17 go the right way. This missed our marks. A search with twice the effort, from another seed, found a lower form, by over 0.02 J/m², in 3 of 34 films with an ending or moved ions that keep their phase. The largest gain was 0.09 J/m², or 8% of their mean surface energy. The records give the forms so found, but a film with no such start may have missed as much."], "members": [{"member": "HfO2", "note": "Some of its molecules are on no cation, and its levels depend on how those are turned, so they aren't compared.", "r²SCAN+rVV10": -1.583, "r²SCAN": -1.414, "PBEsol": -1.411, "LDA": -1.858, "one-shot HSE06": -1.224, "HSE06": -1.225}, {"member": "ZrO2", "note": "The bare film that its change counts from is only metastable, 0.54 J/m² over one that has left the phase, in r²SCAN+rVV10. Some of its molecules are on no cation, and its levels depend on how those are turned, so they aren't compared.", "r²SCAN+rVV10": -1.51, "r²SCAN": -1.348, "PBEsol": -1.356, "LDA": -1.802, "one-shot HSE06": -1.183, "HSE06": -1.188}, {"member": "Hf0.5Zr0.5O2", "note": "The bare film that its change counts from is only metastable, 0.64 J/m² over one that has left the phase, in r²SCAN+rVV10. Some of its molecules are on no cation, and its levels depend on how those are turned, so they aren't compared.", "r²SCAN+rVV10": -1.541, "r²SCAN": -1.375, "PBEsol": -1.381, "LDA": -1.828, "one-shot HSE06": -1.2, "HSE06": -1.203}], "agreement": {"margin": 0.03, "all methods": {"on_each_member's_sign": {"agree": 3, "disagree": 0}, "on_each_pair's_order": {"agree": 1, "disagree": 0, "too_close_to_tell": 2}}, "r²SCAN against r²SCAN+rVV10": {"on_each_member's_sign": {"agree": 3, "disagree": 0}, "on_each_pair's_order": {"agree": 2, "disagree": 0, "too_close_to_tell": 1}, "mean_difference": 0.166, "mean_absolute_difference_as_percent_of_the_mean_size": 10.7, "mean_absolute_difference_in_changes_between_members_as_percent_of_their_mean_size": 9.6}, "PBEsol against r²SCAN+rVV10": {"on_each_member's_sign": {"agree": 3, "disagree": 0}, "on_each_pair's_order": {"agree": 1, "disagree": 0, "too_close_to_tell": 2}, "mean_difference": 0.162, "mean_absolute_difference_as_percent_of_the_mean_size": 10.5, "mean_absolute_difference_in_changes_between_members_as_percent_of_their_mean_size": 24.7}, "LDA against r²SCAN+rVV10": {"on_each_member's_sign": {"agree": 3, "disagree": 0}, "on_each_pair's_order": {"agree": 1, "disagree": 0, "too_close_to_tell": 2}, "mean_difference": -0.285, "mean_absolute_difference_as_percent_of_the_mean_size": 18.4, "mean_absolute_difference_in_changes_between_members_as_percent_of_their_mean_size": 23.3}, "one-shot HSE06 against r²SCAN+rVV10": {"on_each_member's_sign": {"agree": 3, "disagree": 0}, "on_each_pair's_order": {"agree": 1, "disagree": 0, "too_close_to_tell": 2}, "mean_difference": 0.342, "mean_absolute_difference_as_percent_of_the_mean_size": 22.2, "mean_absolute_difference_in_changes_between_members_as_percent_of_their_mean_size": 43.8}, "HSE06 against r²SCAN+rVV10": {"on_each_member's_sign": {"agree": 3, "disagree": 0}, "on_each_pair's_order": {"agree": 1, "disagree": 0, "too_close_to_tell": 2}, "mean_difference": 0.339, "mean_absolute_difference_as_percent_of_the_mean_size": 22.0, "mean_absolute_difference_in_changes_between_members_as_percent_of_their_mean_size": 49.3}}}, {"quantity": "the mean surface stress, in N/m", "methods_and_checks": ["Single points, in VASP unless another code is named, on r²SCAN+rVV10 structures that the learned potential PET-MAD searched, at 0 K with static nuclei. One-shot HSE06 is HSE06's energy and levels on r²SCAN+rVV10's orbitals, without self-consistency. It hasn't been checked against measurements. A search with twice the effort, from another seed, found a lower form, by over 0.02 J/m², in 3 of 34 films with an ending or moved ions that keep their phase. The largest gain was 0.09 J/m², or 8% of their mean surface energy. The records give the forms so found, but a film with no such start may have missed as much."], "members": [{"member": "HfO2", "note": "Some of its molecules are on no cation, and its levels depend on how those are turned, so they aren't compared.", "r²SCAN+rVV10": -0.32}, {"member": "ZrO2", "note": "The bare film that its change counts from is only metastable, 0.54 J/m² over one that has left the phase, in r²SCAN+rVV10. Some of its molecules are on no cation, and its levels depend on how those are turned, so they aren't compared.", "r²SCAN+rVV10": -0.21}, {"member": "Hf0.5Zr0.5O2", "note": "The bare film that its change counts from is only metastable, 0.64 J/m² over one that has left the phase, in r²SCAN+rVV10. Some of its molecules are on no cation, and its levels depend on how those are turned, so they aren't compared.", "r²SCAN+rVV10": -0.28}]}]}